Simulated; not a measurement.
{"formula": "Cs2SeCl4", "space_group": "I4/mmm", "property": "effective masses", "method": {"name": "r²SCAN+rVV10 without spin–orbit coupling or phonons, as the bare bands' conductivity masses, averaged over each edge's carriers at 300 K", "program": "The DFT code and BoltzTraP2 26.3.1", "known_error": "We have no test on bands as narrow as its holes', whose masses depend strongly on the functional, and whose real carriers often hop as small polarons, while in our tests the electrons' masses of 12 semiconductors were 8% off HSE06's."}, "notes": ["A carrier's mass is the harmonic mean over directions.", "The distance to the next band is the least at one k-point, among the states within 0.1 eV of the edge.", "A density-of-states mass gives the effective density of states at 300 K, and can lie under the conductivity mass where a band isn't parabolic.", "Values are capped at 50 mₑ. A heavier mass is only rough, and the interpolation's noise can make it far too light.", "Coordinates of k are in the reciprocal axes of the conventional cell.", "The remaining notes are on the crystal's structure and ground state.", "The gap of a halide in r²SCAN+rVV10 is typically 25 to 35% too narrow, by our tests."], "structure": {"cell": {"a": 7.38, "c": 9.34}, "sites": [["Cs", "4d", 0, 0.5, 0.25], ["Se", "2a", 0, 0, 0], ["Cl", "8h", 0.2362, 0.2362, 0]], "relaxed_in": "r²SCAN+rVV10", "starting_structure": "a calculated one from the Alexandria database"}, "values": {"electron_mass_mₑ": 1.0, "electron_masses_by_direction_mₑ": {"in the ab plane": 0.69, "along c": "over 50"}, "electron_density_of_states_mass_mₑ": 4.5, "effective_density_of_conduction_states_at_300_K_per_cm3": 2.4e+20, "conduction_bottom_at": "near k = (0.51, 0, 0)", "distance_to_the_next_conduction_band_eV": 0.5, "hole_mass_mₑ": 26, "hole_masses_by_direction_mₑ": {"in the ab plane": 20, "along c": "over 50"}, "hole_density_of_states_mass_mₑ": 21, "effective_density_of_valence_states_at_300_K_per_cm3": 2.5e+21, "valence_top_at": "zone-boundary point k = (0.5, 0.5, 0.5)", "distance_to_the_next_valence_band_eV": 1.08}, "ground_state": {"method": "r²SCAN+rVV10", "program": "dft", "energy_above_hull_meV_per_atom": 58, "magnetic_order": "none"}, "notes_on_the_results": {"notes": ["Electrons, whose edge lies at a point near k = (0.51, 0, 0): 0.69 mₑ in the ab plane and 70 along c, with a harmonic mean of 1.03. Their density-of-states mass, with all bands and valleys, is 4.47 mₑ. At the edge's own wavevector, the next band lies 0.73 eV higher. Among the states within 0.1 eV of the edge, that vertical distance falls to about 0.50 eV.", "Holes, whose edge lies at the zone-boundary point k = (0.5, 0.5, 0.5): 20.0 mₑ in the ab plane and 75 along c, with a harmonic mean of 26.5. Their density-of-states mass, with all bands and valleys, is 21.3 mₑ. At the edge's own wavevector, the next band lies 1.08 eV lower. Among the states within 0.1 eV of the edge, that vertical distance is no smaller."]}, "run_times": {"this_property": ["r²SCAN+rVV10 single point with band energies (7 atoms, 45 k-points, bands at 27 k-points): 16 s on 4 vCPUs (Intel Xeon).", "r²SCAN+rVV10 single point with band energies, 4 runs (7 atoms, 45 k-points): from 11 s to 52 s (both of those: bands at 320 k-points) on 16 vCPUs (Intel Xeon), summing to 94 s.", "BoltzTraP2, band interpolation and Boltzmann transport (7 atoms, 3 bands, 403 irreducible k-points): 3 s on 4 vCPUs (AMD EPYC).", "Together these used 26 vCPU-minutes."]}}